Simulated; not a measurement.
{"film": "amorphous In–Ga oxide (In:Ga = 1:2)", "defect": "one added H", "method": "Plane-wave PAW DFT in VASP 6.6.1, with the potentials In_d, Ga_d_GW, Zn, O and H, at 450 eV, in a periodic amorphous cell of about 72 metal atoms, made self-consistent at the one k-point (¼, ¼, ¼). Each run begins with a rough one in PBEsol, which in a charged cell gives a BRMIX warning, as it starts from neutral atoms. Every run is a single point at a structure that r²SCAN relaxed in our DFT code, in a cell that a learned potential had quenched. A defect's structure is a minimum from a search about one site. It needn't be the lowest there, nor its charge the stable one. The cell has one defect for about 100 O, and a uniform background cancels any charge. Its O are matched to the perfect film's by the least movement, which also names any vacant site, and a distance from the defect is from the nearest of that site and its H. r²SCAN and LAK are meta-GGAs, and HSE06 is a screened hybrid. A quadrupole coupling, as NMR sees it, is C_Q = eQV_zz/h, where V_zz is the largest principal value in size of the electric field gradient at the nucleus, with the atoms at rest and no spin. η is that tensor's asymmetry, from 0 to 1, and near 1 the sign of C_Q means little. Q is 2.85783 for ²H, −25.58 for ¹⁷O, 772 for ¹¹⁵In, 107 for ⁷¹Ga and 122 for ⁶⁷Zn, in mb (Pyykkö, Mol. Phys. 116, 1328, 2018), the last good to 8%. The cores are frozen, so their polarisation is left out. The atoms described are any H, any hydroxyl's O, the nearest metal to any H on metal and, where electrons are trapped, the nearby metal or pair of metals whose spheres gain most s electrons in r²SCAN. Beside an H, those must also match the metals that hold the electrons in our DFT code. If that leaves no O or no metal, the most changed one is added, which is that within 4 Å whose 1s level the defect moves most, up or down. In, Ga and Zn count as bonded to O within 2.65, 2.35 and 2.5 Å, and to H within 2.45, 2.2 and 2.25, and H to O within 1.3.", "film's_making": "The film is modelled by 8 cubic, periodic and stoichiometric cells of 180 atoms, with no surface and no hydrogen of their own. A learned potential cooled each from a melt, at 10 K/ps from 1,900 to 700 K, at no pressure. r²SCAN relaxed the cells to zero pressure, though a cube keeps a shear stress of about 1 GPa, and aged them: it put a vacancy (neutral, and +2) or a proton at each O, or a hydride beside each metal atom, relaxed, undid that and relaxed again, and kept any form that was over 0.04 eV lower with no O–O or metal–metal bond. A wider search can still find lower ones. A sputtered or ALD film isn't made so, and its structure may differ.", "known_errors": "Against PySCF's r²SCAN with all electrons in 11 small molecules, the gradients at In, Ga and Zn were on average 10 to 12% too small with the usual potentials, and 2 to 4% with semicore ones, which free the next s and p shells. With either they were about 4% too small at O, and 3% too large at H. In four cells of amorphous InGaZnO₄, semicore potentials raised In's by 10%, Ga's by 9% and Zn's by 4%. No value here is corrected for that. In five defects' cells with the usual potentials, a cutoff of 600 eV or four k-points moved an element's in r²SCAN by under 1% on average. No larger cell was tried, and no second code has repeated a film.", "lab_check": "Against seven measured couplings of Zn, Ga and O in crystalline oxides and hydroxides, r²SCAN's median miss was 20%, which misses our bar of 15%, LAK's 20% and HSE06's 18%. r²SCAN's were 20 to 26% too small at three Ga, 43% at the one Zn, and up to 17% too large at three O. With semicore potentials, which we tried afterwards, its median miss was 18%. We found none at In or H, or in a film.", "series": "Quadrupole couplings: added H atoms in amorphous In–Ga oxide (In:Ga = 1:2)", "cell": {"name": "cell 7, site 131", "atoms_with_no_defect": "In24 Ga48 O108", "side_Å": 13.11, "film's_density_g/cm³": 5.82}, "charge": "−1", "hydrogen_is": "H on metal", "atoms_within_4_Å_of_the_defect_or_described_below,_by_their_numbers_in_this_cell,_xyz_in_Å": "H 180: 0.00 0.00 0.00; Ga 60: -0.64 0.27 1.60; In 21: -1.58 -0.45 -1.05; O 93: 1.16 -0.21 2.01; O 167: -2.17 0.84 0.62; In 1: 2.42 -0.06 0.36; O 78: 1.72 -1.72 -0.87; O 141: -0.75 1.41 -2.18; O 127: 2.05 1.37 -1.18; O 104: -1.52 -2.42 -0.19; Ga 43: 0.61 2.46 -1.49; O 129: -1.54 -1.24 2.29; O 97: -0.83 -1.42 -2.74; O 131: -0.39 3.20 -0.17; Ga 63: -2.14 2.59 0.18; Ga 67: 0.97 -2.02 -2.57; O 169: -0.81 1.40 3.03; Ga 36: -1.12 -2.93 1.56; O 165: 1.85 2.87 1.54; Ga 33: 1.30 -1.62 3.18; Ga 49: 2.69 0.55 -2.76; O 152: 1.43 -0.48 -3.60; O 158: -3.69 -0.40 -1.38", "about_this_form": ["This form came from a search for H on metal, which usually isn't the lowest at this charge: in r²SCAN a hydroxyl beside a metal–metal bond is often lower."], "nuclei": [{"nucleus": "²H of atom 180", "is": "an H on metal", "neighbours_(and_how_many_O_each_metal_has)": "Ga at 1.74 Å (4 O), In at 1.95 Å (5 O), In at 2.45 Å (5 O); nearest O at 2.33 and 2.41 Å", "C_Q_MHz": {"r²SCAN": -0.039, "LAK": -0.041, "HSE06": -0.041}, "η": {"r²SCAN": 0.55, "LAK": 0.55, "HSE06": 0.58}}, {"nucleus": "¹⁷O of atom 167", "is": "the most changed O within 4 Å", "neighbours_(and_how_many_O_each_metal_has)": "Ga at 1.80 Å (4 O), Ga at 1.90 Å (4 O), In at 2.20 Å (5 O)", "from_the_defect_Å": 2.41, "in_the_perfect_film": "Ga at 1.79 Å (4 O), Ga at 1.83 Å (4 O), In at 2.08 Å (5 O)", "moved_from_there_Å": 0.67, "in_the_perfect_film_in_r²SCAN": {"C_Q_MHz": 5.42, "η": 0.45}, "C_Q_MHz": {"r²SCAN": 3.38, "LAK": 3.11, "HSE06": 3.49}, "η": {"r²SCAN": 0.72, "LAK": 0.77, "HSE06": 0.73}}, {"nucleus": "⁷¹Ga of atom 60", "is": "the nearest metal to an H on metal", "neighbours": "O at 1.83, 1.89, 1.90 and 1.91 Å; H at 1.74 Å; nearest metal In at 2.90 Å", "from_the_defect_Å": 1.74, "in_the_perfect_film": "O at 1.78, 1.79, 1.82 and 1.84 Å; nearest metal Ga at 2.99 Å", "moved_from_there_Å": 0.22, "in_the_perfect_film_in_r²SCAN": {"C_Q_MHz": 9.9, "η": 0.54}, "C_Q_MHz": {"r²SCAN": 18.5, "LAK": 18.7, "HSE06": 19.0}, "η": {"r²SCAN": 0.16, "LAK": 0.14, "HSE06": 0.18}}], "other_atoms_within_4_Å": {"columns": "the atom (and its neighbours), its distance from the defect in Å, C_Q in MHz in the perfect film in r²SCAN, the same here in r²SCAN, LAK and HSE06, and η here in r²SCAN", "rows": ["In 21 (5 O and 1 H, was 5 O) 1.95 -287 -148 -145 -159 0.78", "O 93 (InGa2) 2.33 6.02 5.29 4.98 5.47 0.41", "In 1 (5 O and 1 H, was 5 O) 2.45 -209 -190 -189 -200 0.41", "O 78 (InGa2) 2.59 5.20 5.32 4.98 5.54 0.28", "O 141 (In3Ga) 2.70 -2.42 -2.10 -2.03 -2.14 0.80", "O 127 (InGa2) 2.74 5.52 5.45 5.14 5.62 0.35", "O 104 (In2Ga) 2.86 5.54 4.96 4.65 5.17 0.35", "Ga 43 (4 O) 2.94 -11.5 9.8 9.9 10.2 0.91", "O 129 (Ga3) 3.02 6.14 5.92 5.59 6.09 0.43", "O 97 (In2Ga) 3.20 4.22 3.97 3.70 4.08 0.57", "O 131 (InGa2) 3.23 5.38 5.33 4.96 5.55 0.24", "Ga 63 (4 O) 3.36 16.6 22.3 22.5 23.0 0.29", "Ga 67 (5 O) 3.41 15.6 17.2 17.1 17.6 0.48", "O 169 (InGa2) 3.44 4.80 4.95 4.63 5.17 0.49", "Ga 36 (5 O) 3.50 11.3 13.2 13.2 13.5 0.82", "O 165 (InGa2) 3.74 -4.59 -4.78 -4.55 -4.95 0.67", "Ga 33 (4 O) 3.80 -19.5 -16.2 -16.1 -16.8 0.81", "Ga 49 (4 O) 3.89 -15.1 11.8 -11.9 -12.3 1.00", "O 152 (InGa2) 3.90 4.17 4.19 3.90 4.34 0.28", "O 158 (InGa2) 3.96 5.20 4.82 4.49 5.02 0.36"]}, "run_times": ["r²SCAN ground state, with core levels and field gradients, in VASP, 2 runs (180 to 181 atoms): 566 to 604 s each on 16 vCPUs (AMD EPYC, Intel Xeon).", "LAK ground state, with core levels and field gradients, in VASP (181 atoms): 628 s on 16 vCPUs (AMD EPYC).", "HSE06 ground state, with core levels and field gradients, in VASP (181 atoms): 3,502 s on 16 vCPUs (AMD EPYC)."]}